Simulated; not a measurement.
{"material": "amorphous SiO₂/largely crystalline HfO₂ with an oxide layer of 75% Sn and 25% Ca", "family": "dipole layers between amorphous silica and largely crystalline hafnia", "design": {"dopant": "Ca", "codopant": "Sn", "share": 75}, "added_cations_1e14_per_cm2": {"Ca": 1.81, "Sn": 5.44}, "method": "Learned potentials made this structure. NEP89 quenched the two films, and PET-MAD relaxed them, and then, with every mass set to 25 u, melted the middle of the stack at 5000 K, held it at 3200 K for 4.5 ps, cooled it to 1400 K in 9 ps and then to 100 K, and relaxed it. r²SCAN at 500 eV (PAW, Γ point, dipole correction) then relaxed it for up to 12 steps, towards 0.12 eV/Å. Atoms tagged 0 stayed where the potentials put them, and those tagged 2 moved as one body. The undoped stacks' and crystalline oxides' values were calculated beforehand in the DFT code, with the same PAW files. A threshold shift is the vacuum step of a blank, which is the same stack with a layer of HfO₂, less this stack's.", "check_against_measurements": "This method missed its check: for six elements, differences between mean shifts were 0.32 V off, where 0.25 was allowed and predicting no change gives 0.44. That supports a large change's direction, and not its size. The other quantities are unchecked. No measured shift was compared for Ca. No measured shift was compared for Sn.", "limits": "There is no silicon channel, gate metal or fixed charge, and the layer was put at the interface by hand. The potentials have no explicit long-range electrostatics. PET-MAD's energies favour large dipoles more than r²SCAN's do, so it probably exaggerates differences between layers. The slab's free faces can set its gap. The melt's height is fixed by an assumed volume for each oxide, which the added thickness mostly repeats.", "note": "This is one small glass. Its step scatters from glass to glass by 0.6 to 1.2 V, depending on the layer, so only the mean of many is a prediction. A state's shares are as the DFT code divides it among the atoms, and another division would give other shares.", "zero_of_the_shifts": "The blank only adds HfO₂ to HfO₂, which should shift nothing, yet its vacuum step lies 0.26 ± 0.05 V from that of the stack with no layer, for an unknown cause. So the zero of these shifts is unsure by about that much, and those from the blank were mostly more negative than the measured ones. This layer's mean shift is negative from the blank and positive from the stack with no layer, so the calculation doesn't show which way it moves a threshold.", "threshold_shift_of_all_cells_V": {"mean": -0.205, "standard_error": 0.081, "cells": 120, "mean_from_the_stack_with_no_layer": 0.043}, "r2SCAN": {"vacuum_step_hafnia_less_silica_eV": -1.878, "slab_gap_eV": 1.428, "highest_filled_state_shares": {"Si": 0.0, "O": 0.95, "Hf": 0.04, "Sn": 0.0, "Ca": 0.0}, "lowest_empty_state_shares": {"Si": 0.0, "O": 0.54, "Hf": 0.04, "Sn": 0.41, "Ca": 0.0}, "threshold_shift_V": -0.214, "largest_force_left_eV_per_angstrom": 0.294, "dopants": {"Ca": {"effective_coordination_number": 6.29, "oxygen_bond_angstrom": 2.447, "share_of_its_oxygens_on_Si": 0.46, "share_of_its_oxygens_on_Hf": 0.69}, "Sn": {"effective_coordination_number": 5.17, "oxygen_bond_angstrom": 2.049, "share_of_its_oxygens_on_Si": 0.32, "share_of_its_oxygens_on_Hf": 0.75}}, "Si_O_Si_bridges": 42, "oxygens_on_one_Si": 12, "O_O_bonds": 0}, "structure_from_the_learned_potentials": {"cell_angstrom": [10.5, 10.5, 29.0], "elements": "Si O Si Si Si O O O O Si O O Si O O O O O Si O O Si O O Si Si O Si O Si O O O O Si O O Si O Si O O O Si Si O Si Si Si O Si O O O Si O O O O O O O O Si O O O O O Si O O O Hf Hf Hf Hf Hf Hf O Hf O Hf O O O O O Hf Hf O O O O Hf O O O Hf O O O O O Hf O O O O Hf Hf Hf Hf O O O O O O O O Hf O Hf O O O Hf O O O O Hf O O O O Hf O Hf O O Hf O O O O O O O Sn O Ca Sn O Sn O O O Sn Sn Sn O O O Ca", "tags": "1111011000111011111000110010011000100100011110010011110001100100001101111212212111112121222112222111121212112122121122111121122111221122222212221111111111111111111111", "positions_angstrom": [[8.597, 8.704, 11.835], [8.288, 10.159, 12.488], [5.013, 4.98, 11.864], [2.437, 7.5, 9.523], [8.864, 7.868, 6.349], [3.391, 9.757, 12.976], [9.742, 6.732, 9.83], [5.533, 2.681, 6.687], [7.373, 4.471, 6.047], [2.384, 2.802, 8.902], [5.086, 8.016, 12.045], [9.084, 3.841, 10.315], [6.012, 2.085, 11.784], [10.433, 10.126, 8.578], [4.79, 10.135, 10.549], [8.75, 1.264, 9.764], [7.895, 8.525, 10.345], [3.342, 1.701, 9.584], [8.293, 7.306, 9.37], [9.747, 3.645, 5.398], [7.304, 3.575, 8.491], [9.928, 2.061, 5.778], [5.356, 1.045, 12.795], [7.615, 2.405, 11.977], [4.35, 5.27, 8.807], [6.373, 3.944, 7.197], [1.6, 6.56, 10.55], [0.784, 9.171, 7.565], [3.167, 4.187, 8.687], [0.165, 6.979, 11.143], [10.421, 6.114, 12.472], [6.188, 0.344, 5.668], [8.029, 0.079, 7.513], [1.421, 7.861, 8.251], [1.184, 2.596, 11.606], [2.064, 2.247, 7.439], [4.922, 0.519, 8.021], [8.886, 2.344, 10.963], [10.311, 8.581, 6.428], [8.949, 4.845, 6.18], [3.718, 6.763, 8.886], [10.213, 8.482, 11.6], [1.325, 8.916, 16.504], [8.442, 4.579, 9.039], [4.721, 0.889, 9.577], [1.906, 10.106, 6.882], [2.13, 1.106, 6.306], [8.054, 10.244, 14.111], [5.07, 1.144, 6.52], [5.334, 5.141, 7.538], [4.03, 9.157, 11.6], [3.587, 5.402, 12.503], [5.876, 1.847, 10.181], [7.527, 5.883, 9.418], [7.746, 10.481, 5.908], [3.649, 1.097, 5.722], [9.071, 6.394, 5.674], [5.072, 5.116, 10.256], [5.206, 3.414, 12.187], [9.815, 1.931, 7.407], [0.899, 1.515, 5.307], [10.192, 1.981, 11.827], [9.45, 4.824, 7.736], [9.256, 0.728, 8.346], [8.181, 7.773, 7.834], [7.981, 8.925, 5.468], [1.432, 5.336, 14.699], [2.382, 1.675, 12.06], [8.751, 1.072, 5.19], [0.408, 4.939, 13.43], [6.194, 5.556, 12.834], [1.215, 2.969, 9.997], [4.433, 4.867, 16.158], [7.009, 9.121, 23.38], [1.441, 2.394, 18.57], [8.759, 6.537, 22.281], [5.257, 1.285, 22.279], [3.863, 0.107, 19.352], [5.257, 6.534, 22.283], [7.45, 1.074, 14.777], [4.321, 2.756, 16.784], [1.9, 3.427, 16.849], [0.112, 5.174, 19.578], [5.571, 9.503, 19.484], [1.756, 10.416, 23.75], [9.705, 4.388, 14.336], [0.012, 5.128, 21.802], [10.152, 3.551, 18.419], [0.008, 9.124, 23.381], [1.757, 6.535, 22.286], [0.004, 10.378, 21.797], [2.3, 9.3, 19.223], [6.336, 2.8, 16.294], [3.506, 10.373, 21.795], [0.008, 3.871, 23.383], [7.009, 2.398, 21.991], [1.755, 2.722, 23.807], [6.649, 6.235, 17.967], [0.35, 0.207, 15.974], [7.342, 3.162, 19.049], [9.847, 2.272, 16.129], [8.759, 7.972, 23.808], [0.312, 0.733, 17.985], [5.257, 10.414, 23.752], [6.803, 0.529, 19.461], [0.009, 7.654, 21.991], [1.692, 1.12, 20.2], [1.814, 0.638, 14.82], [8.756, 10.414, 23.756], [3.456, 5.278, 19.558], [8.759, 1.286, 22.281], [3.508, 9.121, 23.379], [0.145, 4.231, 16.299], [1.758, 7.975, 23.81], [5.186, 1.442, 20.286], [3.343, 6.72, 17.991], [7.01, 10.371, 21.796], [3.507, 7.647, 21.994], [3.07, 1.443, 17.949], [0.494, 5.944, 17.686], [4.41, 3.922, 18.54], [6.921, 5.042, 19.586], [0.007, 2.406, 21.988], [6.141, 0.139, 16.174], [7.781, 0.597, 17.57], [7.009, 7.648, 21.992], [8.755, 5.164, 23.753], [5.06, 6.801, 16.764], [8.816, 0.71, 20.138], [8.72, 5.862, 20.034], [5.258, 2.722, 23.805], [3.504, 5.121, 21.799], [0.097, 10.22, 19.697], [1.82, 3.971, 19.8], [7.005, 5.122, 21.797], [3.507, 2.398, 21.992], [5.256, 5.163, 23.755], [3.506, 3.87, 23.383], [8.759, 2.722, 23.809], [1.755, 1.287, 22.277], [6.809, 9.221, 14.577], [5.258, 7.973, 23.806], [7.008, 3.87, 23.381], [1.758, 5.165, 23.762], [3.641, 3.053, 14.651], [5.233, 6.026, 20.216], [2.86, 8.678, 10.53], [6.724, 6.442, 15.337], [9.438, 9.887, 14.878], [1.235, 3.917, 12.528], [6.178, 7.444, 13.623], [8.021, 7.582, 12.817], [3.208, 9.149, 15.223], [3.48, 1.258, 13.653], [4.206, 7.054, 14.783], [8.325, 6.749, 16.693], [4.403, 0.762, 15.448], [1.673, 6.492, 20.074], [8.548, 4.59, 16.628], [3.445, 5.083, 14.449], [1.501, 7.769, 18.186], [8.15, 2.611, 17.273], [10.26, 8.44, 19.005], [5.19, 8.794, 16.61], [5.34, 0.936, 17.895], [7.313, 4.113, 14.48]]}, "structure_after_r2SCAN": {"cell_angstrom": [10.5, 10.5, 29.0], "elements": "Si O Si Si Si O O O O Si O O Si O O O O O Si O O Si O O Si Si O Si O Si O O O O Si O O Si O Si O O O Si Si O Si Si Si O Si O O O Si O O O O O O O O Si O O O O O Si O O O Hf Hf Hf Hf Hf Hf O Hf O Hf O O O O O Hf Hf O O O O Hf O O O Hf O O O O O Hf O O O O Hf Hf Hf Hf O O O O O O O O Hf O Hf O O O Hf O O O O Hf O O O O Hf O Hf O O Hf O O O O O O O Sn O Ca Sn O Sn O O O Sn Sn Sn O O O Ca", "tags": "1111011000111011111000110010011000100100011110010011110001100100001101111212212111112121222112222111121212112122121122111121122111221122222212221111111111111111111111", "positions_angstrom": [[8.554, 8.79, 11.75], [8.164, 10.261, 12.327], [5.053, 5.055, 11.874], [2.451, 7.54, 9.492], [8.864, 7.868, 6.349], [3.353, 9.798, 12.859], [9.761, 6.803, 9.827], [5.533, 2.681, 6.687], [7.373, 4.471, 6.047], [2.384, 2.802, 8.902], [5.041, 8.006, 12.003], [9.066, 3.85, 10.324], [5.958, 2.131, 11.723], [10.433, 10.126, 8.578], [4.893, 10.173, 10.538], [8.733, 1.254, 9.768], [7.835, 8.528, 10.304], [3.301, 1.674, 9.603], [8.289, 7.309, 9.355], [9.747, 3.645, 5.398], [7.304, 3.575, 8.491], [9.928, 2.061, 5.778], [5.266, 1.126, 12.74], [7.579, 2.391, 11.943], [4.35, 5.27, 8.807], [6.373, 3.944, 7.197], [1.623, 6.7, 10.611], [0.784, 9.171, 7.565], [3.167, 4.187, 8.687], [0.166, 7.135, 11.122], [10.408, 6.334, 12.496], [6.188, 0.344, 5.668], [8.029, 0.079, 7.513], [1.421, 7.861, 8.251], [1.113, 2.675, 11.517], [2.064, 2.247, 7.439], [4.922, 0.519, 8.021], [8.867, 2.348, 10.936], [10.311, 8.581, 6.428], [8.949, 4.845, 6.18], [3.718, 6.763, 8.886], [10.178, 8.642, 11.535], [1.141, 8.87, 16.279], [8.443, 4.577, 9.024], [4.706, 0.912, 9.552], [1.906, 10.106, 6.882], [2.13, 1.106, 6.306], [7.904, 10.31, 13.932], [5.07, 1.144, 6.52], [5.334, 5.141, 7.538], [4.051, 9.186, 11.511], [3.598, 5.417, 12.481], [5.801, 1.964, 10.132], [7.551, 5.879, 9.447], [7.746, 10.481, 5.908], [3.649, 1.097, 5.722], [9.071, 6.394, 5.674], [5.085, 5.124, 10.267], [5.329, 3.508, 12.268], [9.815, 1.931, 7.407], [0.899, 1.515, 5.307], [10.157, 2.027, 11.845], [9.45, 4.824, 7.736], [9.256, 0.728, 8.346], [8.181, 7.773, 7.834], [7.981, 8.925, 5.468], [1.352, 5.322, 14.594], [2.33, 1.803, 12.004], [8.751, 1.072, 5.19], [0.364, 5.031, 13.268], [6.208, 5.631, 12.901], [1.142, 2.958, 9.91], [4.38, 4.911, 16.109], [6.592, 9.13, 23.136], [1.158, 2.362, 18.349], [8.342, 6.546, 22.037], [4.839, 1.295, 22.035], [3.478, 0.066, 19.238], [4.839, 6.544, 22.038], [7.376, 1.172, 14.598], [4.214, 2.736, 16.664], [1.679, 3.631, 16.793], [-0.314, 5.052, 19.43], [5.142, 9.502, 19.309], [1.338, 10.425, 23.506], [9.643, 4.346, 14.063], [-0.406, 5.138, 21.558], [9.799, 3.468, 18.19], [-0.409, 9.133, 23.137], [1.339, 6.545, 22.042], [-0.413, 10.387, 21.553], [1.846, 9.296, 19.1], [6.188, 2.721, 16.147], [3.088, 10.382, 21.551], [-0.409, 3.881, 23.139], [6.591, 2.408, 21.747], [1.338, 2.731, 23.562], [6.431, 6.162, 17.923], [0.172, 0.157, 15.751], [7.053, 3.006, 18.877], [9.693, 2.221, 15.883], [8.342, 7.982, 23.564], [0.036, 0.712, 17.746], [4.839, 10.423, 23.507], [6.433, 0.544, 19.268], [-0.409, 7.663, 21.747], [1.265, 1.124, 19.97], [1.667, 0.624, 14.664], [8.338, 10.424, 23.511], [3.093, 5.275, 19.33], [8.341, 1.295, 22.036], [3.091, 9.131, 23.135], [-0.059, 4.127, 15.984], [1.34, 7.985, 23.565], [4.779, 1.457, 20.048], [2.977, 6.725, 17.752], [6.592, 10.381, 21.551], [3.089, 7.657, 21.749], [2.83, 1.49, 17.796], [-0.35, 6.035, 17.307], [4.401, 4.005, 18.528], [6.334, 4.791, 19.457], [-0.41, 2.415, 21.744], [5.977, 0.182, 15.996], [7.565, 0.51, 17.39], [6.591, 7.658, 21.748], [8.337, 5.173, 23.508], [4.871, 6.912, 16.701], [8.446, 0.727, 19.903], [8.286, 5.661, 19.652], [4.84, 2.731, 23.561], [3.086, 5.13, 21.555], [-0.312, 10.22, 19.451], [1.48, 3.948, 19.593], [6.588, 5.132, 21.553], [3.089, 2.408, 21.748], [4.838, 5.172, 23.511], [3.089, 3.88, 23.138], [8.342, 2.732, 23.564], [1.337, 1.297, 22.033], [6.589, 9.373, 14.382], [4.84, 7.982, 23.562], [6.59, 3.879, 23.136], [1.34, 5.174, 23.518], [3.478, 3.072, 14.613], [4.798, 6.118, 19.977], [2.91, 8.787, 10.396], [6.843, 6.887, 15.536], [9.24, 9.834, 14.712], [1.178, 4.084, 12.293], [6.188, 7.518, 13.569], [8.02, 7.715, 12.812], [3.057, 9.136, 15.024], [3.376, 1.285, 13.547], [4.248, 7.058, 14.715], [8.142, 6.284, 16.913], [4.228, 0.82, 15.336], [1.188, 6.46, 19.687], [8.287, 4.42, 16.278], [3.385, 5.085, 14.397], [1.145, 7.804, 17.986], [8.006, 2.496, 17.165], [9.806, 8.465, 18.602], [4.954, 8.879, 16.493], [5.132, 0.981, 17.692], [7.302, 3.562, 14.12]]}, "run_times": ["melt and quench of 2 cells with the learned potential PET-MAD, 64 runs (166 atoms): 2,030 to 5,473 s each on 4 vCPUs (AMD EPYC, Intel Xeon).", "r²SCAN relaxation, 126 runs (166 atoms): 122 to 878 s each on 16 vCPUs (AMD EPYC, Intel Xeon).", "HSE06 single point, 4 runs (166 atoms): 543 to 712 s each on 16 vCPUs (AMD EPYC, Intel Xeon)."]}